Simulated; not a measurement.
{"formula": "Ag3TiF9", "space_group": "Cc", "property": "magnetic ground state among collinear orders", "method": {"name": "r²SCAN", "program": "dft", "known_error": "On insulators without a U in our tests, it told rightly whether a magnet has a net moment or is an antiferromagnet in 124 of 135, missed measured ordered moments by 0.4 μB on average, and gave an order to 9 of 22 that really have none. Its competing phases and elements may have used any of our builds. Put on one zero, their energies agreed within 0.13 meV per atom in nine of ten, but about one magnetic run in fifty ended in another state."}, "notes": ["The moments are spins alone, and a site's is that within a sphere whose radius is about 0.4 of its atom's shortest bond.", "A label such as Ag1 counts that element's sites, in the structure's order."], "caution": "Some of these results are doubtful; see the notes after them.", "values": {"magnetic_order": "antiferromagnetic", "kind_of_order_is_decided_in_this_method": true, "net_moment_μB_per_formula_unit": 0.0, "site_moments_μB": {"Ag1": [0.46, -0.46], "Ag2": [0.2, -0.2], "Ag3": [0.35, -0.35], "F3": [0.04, -0.04], "F4": [0.14, -0.14], "F1": [0.17, -0.17], "F6": [0.05, -0.05], "F8": [0.06, -0.06]}, "list_of_orders": [{"order": "the ground state's order (spins opposed in none of the Ag1–Ag3 pairs at 3.38 Å, none of the Ag2–Ag3 pairs at 3.88 Å, all of the Ag1–Ag3 pairs at 4.01 Å and all of the Ag2–Ag3 pairs at 4.28 Å)", "energy_meV_per_magnetic_atom": -4.6}, {"order": "spins opposed in none of the Ag1–Ag3 pairs at 3.38 Å and all at 4.01 Å (0.4 μB on only 2/3 of the Ag)", "energy_meV_per_magnetic_atom": -2.8}, {"order": "spins opposed in all of the Ag1–Ag3 pairs at 3.38 Å, all of the Ag2–Ag3 pairs at 3.88 Å, all of the Ag1–Ag3 pairs at 4.01 Å and none of the Ag2–Ag3 pairs at 4.28 Å", "energy_meV_per_magnetic_atom": -0.2}, {"order": "spins opposed in all of the Ag1–Ag3 pairs at 3.38 Å, none of the Ag2–Ag3 pairs at 3.88 Å, all of the Ag1–Ag3 pairs at 4.01 Å and none of the Ag2–Ag3 pairs at 4.28 Å", "energy_meV_per_magnetic_atom": 0}]}, "structure": {"cell": {"a": 11.322, "b": 7.512, "c": 9.501, "beta": 99.29}, "sites": [["Ag", "4a", 0, 0.0818, 0], ["Ag", "4a", 0.173, 0.3026, 0.7084], ["Ag", "4a", 0.2908, 0.1881, 0.1042], ["Ti", "4a", -0.0017, 0.3552, 0.3079], ["F", "4a", 0.1358, 0.2399, 0.9422], ["F", "4a", 0.1484, 0.602, 0.7527], ["F", "4a", 0.0329, 0.111, 0.3326], ["F", "4a", 0.1919, -0.0367, 0.129], ["F", "4a", 0.3489, 0.1839, 0.8558], ["F", "4a", 0.3782, 0.4262, 0.08], ["F", "4a", 0.4497, 0.0943, 0.2606], ["F", "4a", 0.4339, 0.202, 0.614], ["F", "4a", 0.5602, 0.102, 0.9944]], "relaxed_in": "r²SCAN", "starting_structure": "a calculated one from the Alexandria database"}, "ground_state": {"method": "r²SCAN", "program": "dft", "energy_above_hull_meV_per_atom": 33}, "notes_on_the_results": {"notes": ["By their coarse meshes of k-points, the list's energies can be several meV off.", "The crystal's relaxation moved far from the starting structure.", "Spins are parallel out to 3.38 Å, and opposed in all of the Ag1–Ag3 pairs at 4.01 Å and in all at 4.46 Å. That leaves out the Ag atoms with smaller moments. The spins form alternating (1 0 −2) layers, 2.3 Å apart. The pairs that F bridges at over 140° are Ag–F–Ag at 4.01 Å (154°), all opposed; and Ag–F–Ag at 4.10 Å (152°), all parallel.", "This is the lowest state found from 18 collinear starts. The list's distances and energies, per magnetic atom, are from rougher runs with fewer k-points, on the structure relaxed from parallel spins. With the full k-points, and relaxed only where that promised a gain, this state lies 4.6 meV per magnetic atom below the state that parallel spins led to. Relaxing this order promised next to no gain, so its structure is the one to which the parallel start relaxed. Some spins of a parallel start turned over by themselves, so there is no relaxed parallel state to compare with. The list leaves out further states, from +14.3 up. The atoms that count as magnetic here are 2/3 of the Ag.", "Without a U, the gap in r²SCAN of a compound with moments on an open d shell can be several times too narrow."]}}